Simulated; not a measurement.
{"series": "Guests in place of Mo at the metastable form of the coincidence interface of tetragonal MoSi2(110) with O-terminated α-quartz SiO2(0001)", "what_changes": "the guest", "about": "These values are gathered from the members' own records, and the series may have further members that aren't given here. A pair of members is compared in the methods that have both. The methods disagree on it if two put it in opposite orders, each by more than any stated margin, and it's otherwise too close to tell if one is within that margin. Signs are counted likewise. A percentage is null where the mean size is within the margin. Agreement between methods doesn't show that they're right.", "quantities": [{"quantity": "segregation energy, in eV: the guest's lowest form at the interface less its lowest in the bulk, so negative where it's bound", "methods_and_checks": ["r²SCAN relaxations, from a learned potential's search, with the other methods as single points on those structures, scaled to their own lattices. They're at 0 K, with one guest in a small periodic cell. A guest is kept to its named sort of site, in the bulk too, though it may prefer another. In our tests on 6 cases at interfaces, twice the area moved the lowest segregation energy by 0.04 eV on average (8% of the mean size, and at most 0.11 eV), and the change in the work of separation by 0.07 eV on average (8% of the mean size, and at most 0.18 eV). Harder searches on other potentials found a form over 0.05 eV lower, in the bulk or at the interface, in none of 20 random cases, and on the faces in 4 of 20. None of those tests had a compound wire or SiO2. The perfect crystal's energy, from which a segregation energy counts, is corrected to a cell of 432 sites, by a method's own change there, or else by that of r²SCAN (or RPBE, for RPBE+D4). In MoSi2 and WSi2 a defect's energy can converge slowly with the cell's size. So a weak binding's sign may differ at a lower coverage. Too few measurements could be compared to pass or fail our segregation energies at interfaces. Against the only one, a loosely measured enthalpy at Al's interface with Al₂O₃, r²SCAN bound the guest too weakly, by 57% of the measured size. The clean interface already has Mo near a site of the crystal's Si (1.1 Å from the plane). Sites here are named by their atoms in the clean cell. So a guest or vacancy in such an atom's place is really on the other sublattice, and its binding includes that antisite's removal, while the other element in its place restores the crystal's order."], "members": [{"member": "Si in place of Mo", "note": "The clean interface is only metastable. In r²SCAN, at the interface, the cell without the guest is magnetic, which may be an artefact.", "r²SCAN": -6.7, "PBEsol": -6.38, "RPBE": -6.16}, {"member": "P in place of Mo", "note": "The clean interface is only metastable. In r²SCAN, at the interface, the cell without the guest is magnetic, which may be an artefact.", "r²SCAN": -7.07, "PBEsol": -6.77, "RPBE": -6.43}, {"member": "S in place of Mo", "note": "The clean interface is only metastable. In r²SCAN, at the interface, the cell without the guest is magnetic, which may be an artefact.", "r²SCAN": -6.8, "PBEsol": -6.11, "RPBE": -6.13}, {"member": "Cl in place of Mo", "note": "The clean interface is only metastable. A form that counts at the interface moves three or more of the host's atoms by over 0.6 Å in this narrow cell, so its energy may depend on the coverage. In r²SCAN, at the interface, the cell without the guest is magnetic, which may be an artefact.", "r²SCAN": -8.12, "PBEsol": -7.46, "RPBE": -7.41}], "agreement": {"margin": 0.05, "all methods": {"on_each_member's_sign": {"agree": 4, "disagree": 0}, "on_each_pair's_order": {"agree": 5, "disagree": 1}}, "PBEsol against r²SCAN": {"on_each_member's_sign": {"agree": 4, "disagree": 0}, "on_each_pair's_order": {"agree": 5, "disagree": 1}, "mean_difference": 0.492, "mean_absolute_difference_as_percent_of_the_mean_size": 6.9, "mean_absolute_difference_in_changes_between_members_as_percent_of_their_mean_size": 33.3}, "RPBE against r²SCAN": {"on_each_member's_sign": {"agree": 4, "disagree": 0}, "on_each_pair's_order": {"agree": 5, "disagree": 0, "too_close_to_tell": 1}, "mean_difference": 0.64, "mean_absolute_difference_as_percent_of_the_mean_size": 8.9, "mean_absolute_difference_in_changes_between_members_as_percent_of_their_mean_size": 11.9}}}, {"quantity": "change in the ideal work of separation, in eV for each guest, when the interface is parted into two free faces, with the guest on the face of the wire", "methods_and_checks": ["r²SCAN relaxations, from a learned potential's search, with the other methods as single points on those structures, scaled to their own lattices. They're at 0 K, with one guest in a small periodic cell. A guest is kept to its named sort of site, in the bulk too, though it may prefer another. In our tests on 6 cases at interfaces, twice the area moved the lowest segregation energy by 0.04 eV on average (8% of the mean size, and at most 0.11 eV), and the change in the work of separation by 0.07 eV on average (8% of the mean size, and at most 0.18 eV). Harder searches on other potentials found a form over 0.05 eV lower, in the bulk or at the interface, in none of 20 random cases, and on the faces in 4 of 20. None of those tests had a compound wire or SiO2. This sort missed its lab check, of the sign of a guest's effect on adhesion. With the guest in the lowest form that counted on either face, r²SCAN (in some cases r²SCAN+rVV10) had the right sign in 12 of 13 cases where it lowers a measured adhesion, and in 6 of 11 where it raises one (3 of 11 before we found values on oxides' faces unsound, and stopped counting them). With the guest kept on the wire's face those were 9 of 13 and 9 of 11. Most of the measurements are loose, and a bare face can be far more reactive than a real one. The clean interface already has Mo near a site of the crystal's Si (1.1 Å from the plane). Sites here are named by their atoms in the clean cell. So a guest or vacancy in such an atom's place is really on the other sublattice, and its binding includes that antisite's removal, while the other element in its place restores the crystal's order."], "members": [{"member": "Si in place of Mo", "note": "The clean interface is only metastable. In r²SCAN, at the interface, the cell without the guest is magnetic, which may be an artefact. In r²SCAN, PBEsol and RPBE, on the faces, the cell without the guest is magnetic, and the guest can change its moments. The clean MoSi2 parts more easily within itself, so this isn't where the joint would break, and its own atoms may also gain by staying on the other face. So its faces are metastable, and the value of a guest that disturbs them is unsure by up to about 1.0 eV. The bare oxygen-rich face is far more reactive than a real one, and the lowest way of pairing its oxygens wasn't searched for.", "r²SCAN": -0.27, "PBEsol": -0.12, "RPBE": -0.11}, {"member": "P in place of Mo", "note": "The clean interface is only metastable. In r²SCAN, at the interface, the cell without the guest is magnetic, which may be an artefact. In r²SCAN, PBEsol and RPBE, on the faces, the cell without the guest is magnetic, and the guest can change its moments. The clean MoSi2 parts more easily within itself, so this isn't where the joint would break, and its own atoms may also gain by staying on the other face. So its faces are metastable, and the value of a guest that disturbs them is unsure by up to about 1.0 eV. The bare oxygen-rich face is far more reactive than a real one, and the lowest way of pairing its oxygens wasn't searched for.", "r²SCAN": -0.31, "PBEsol": -0.17, "RPBE": -0.15}, {"member": "S in place of Mo", "note": "The clean interface is only metastable. In r²SCAN, at the interface, the cell without the guest is magnetic, which may be an artefact. In r²SCAN, PBEsol and RPBE, on the faces, the cell without the guest is magnetic, and the guest can change its moments. The clean MoSi2 parts more easily within itself, so this isn't where the joint would break, and its own atoms may also gain by staying on the other face. So its faces are metastable, and the value of a guest that disturbs them is unsure by up to about 1.0 eV. The bare oxygen-rich face is far more reactive than a real one, and the lowest way of pairing its oxygens wasn't searched for.", "r²SCAN": -0.17, "PBEsol": -0.16, "RPBE": -0.12}, {"member": "Cl in place of Mo", "note": "The clean interface is only metastable. A form that counts at the interface moves three or more of the host's atoms by over 0.6 Å in this narrow cell, so its energy may depend on the coverage. In r²SCAN, at the interface, the cell without the guest is magnetic, which may be an artefact. Relaxed again without the guest, the host of the form on the MoSi2 ends in another form, 0.30 eV below the clean parted cell in r²SCAN. The guest's energies there count from that host. If it takes that form only once the guest has gone, they're too high by as much. In r²SCAN, PBEsol and RPBE, on the faces, the cell without the guest is magnetic, and the guest can change its moments. The clean MoSi2 parts more easily within itself, so this isn't where the joint would break, and its own atoms may also gain by staying on the other face. So its faces are metastable, and the value of a guest that disturbs them is unsure by up to about 1.0 eV. The bare oxygen-rich face is far more reactive than a real one, and the lowest way of pairing its oxygens wasn't searched for.", "r²SCAN": -1.01, "PBEsol": -1.16, "RPBE": -1.09}], "agreement": {"margin": 0.05, "all methods": {"on_each_member's_sign": {"agree": 4, "disagree": 0}, "on_each_pair's_order": {"agree": 3, "disagree": 0, "too_close_to_tell": 3}}, "PBEsol against r²SCAN": {"on_each_member's_sign": {"agree": 4, "disagree": 0}, "on_each_pair's_order": {"agree": 3, "disagree": 0, "too_close_to_tell": 3}, "mean_difference": 0.0375, "mean_absolute_difference_as_percent_of_the_mean_size": 25.6, "mean_absolute_difference_in_changes_between_members_as_percent_of_their_mean_size": 40.2}, "RPBE against r²SCAN": {"on_each_member's_sign": {"agree": 4, "disagree": 0}, "on_each_pair's_order": {"agree": 3, "disagree": 0, "too_close_to_tell": 3}, "mean_difference": 0.0725, "mean_absolute_difference_as_percent_of_the_mean_size": 25.6, "mean_absolute_difference_in_changes_between_members_as_percent_of_their_mean_size": 32.4}}}]}